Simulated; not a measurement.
{"formula": "MgB2O(OH)6", "space_group": "P4_2/n", "property": "a calculation that gave no result", "of": {"calculation": "Bader's analysis"}, "method": {"name": "Bader's analysis, for the crystal as relaxed in r²SCAN", "program": "dft"}, "notes": ["The remaining notes are on the crystal's structure and ground state.", "A measured crystal that otherwise matches it is reported with a distortion to a lower symmetry, which the calculated one lacks.", "The gap in r²SCAN is typically 20 to 30% too narrow, by our tests."], "structure": {"origin_choice": 2, "cell": {"a": 7.59, "c": 8.16}, "sites": [["Mg", "4c", 0, 0, 0], ["H", "8g", 0.0569, 0.1209, 0.295], ["H", "8g", 0.1131, 0.1521, 0.5607], ["H", "8g", 0.115, 0.7132, 0.098], ["B", "8g", 0.1302, 0.6372, 0.8568], ["O", "4e", 0.75, 0.25, 0.2325], ["O", "8g", 0.0125, 0.4093, 0.2587], ["O", "8g", 0.0149, 0.2315, 0.5822], ["O", "8g", 0.0444, 0.7311, 0.9982]], "relaxed_in": "r²SCAN", "starting_structure": "a measured one from the Crystallography Open Database"}, "ground_state": {"method": "r²SCAN", "program": "dft", "energy_above_hull_meV_per_atom": 0, "magnetic_order": "none"}, "notes_on_the_results": {"notes": ["The DFT code has no result, since this run didn't finish.", "The remaining notes are on the crystal's structure and ground state.", "The crystal's relaxation began in space group P4_2 with 64 atoms in the primitive cell, and ended within 0.03 Å of the higher symmetry of space group P4_2/n."]}, "run_times": {"this_calculation": ["r²SCAN single point with Bader charges, stopped by an error, 3 runs (64 atoms, 96 k-points): 16 min each on 16 vCPUs (AMD EPYC), summing to 48 min."]}}